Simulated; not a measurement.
{"film": "amorphous In–Ga–Zn oxide (In:Ga:Zn = 3:2:1)", "defect": "one added F", "series": "Added F atoms in amorphous In–Ga–Zn oxide (In:Ga:Zn = 3:2:1), from site to site", "method": "Plane-wave PAW DFT in our DFT code, at the one k-point (¼, ¼, ¼) and at the film's own fixed lattice. r²SCAN found the structures, with the middle of a smooth cutoff at 330 eV in the searches and then at 540 eV. HSE06, DD-PBE0 and HISS are single points at those structures, at 510 eV. DD-PBE0 has 1/ε∞ = 0.267 of exact exchange, by the film's calculated ε∞, and HISS is a double range-separated hybrid. An even number of electrons was relaxed without spin, and then tested for a lower magnetic state in r²SCAN, but not in the hybrids. \"HSE06, relaxed\" is no single point, but has each structure converged again in HSE06. At each charge DFT relaxed starting structures about the site. Where a first round of those gave a form of the wanted sort, with an even number of electrons, a learned potential proposed more. The lowest form of that sort was taken, which needn't be the lowest in the cell. Where hops were searched, it then settled, step by step, into any lower minimum that it reaches with its charge kept, either over less than 0.2 eV or, if that minimum is no hop away, by a way no higher than its lowest hop. The film wasn't annealed about it. Only the ion F⁻ was searched, between the film's atoms or in the place of an O that it pushes out. The first starts lay within about 3.5 Å of the chosen O, and were followed wherever they relaxed to. A formation energy has the Fermi level at the same method's conduction edge, counts F from ½F₂ at rest, and has Kumagai and Oba's correction for a charge's images. The edges are from a 2×2×2 mesh through Γ. Electrons that spread over more than a quarter of the atoms are the band's, and give no value. Atoms' charges and spins, lengths and harmonic wavenumbers are r²SCAN's, the last with all but the defect's own atoms held. A free energy adds the ideal gases, those atoms' modes and an O₂'s spin states, less the chosen O's three modes for each O of the film that those atoms include or replace, and no other change in the film's vibrations or edges. To see whether the glass itself had relaxed, each of r²SCAN's forms was undone and relaxed, which can miss a gain. A form one hop away wasn't, and may include one. It's the end of a hop that was recorded, and others may end lower. In, Ga and Zn count as bonded to O, F or N within 2.65, 2.35 and 2.5 Å, and to Cl within 0.35 more. Two anions are bonded within 2.1 Å, or 2.3 with Cl. A metal's count of O leaves out an added O₂. Its bond to O is broken or made if it passes that length by 0.15 Å on both sides. Coordinates are in Å from the middle of the defect's anions, or from the O that has most of a lone hole, as are a form's distances to the chosen site and to other forms. The film's change leaves out any atom that is added or taken out, with its bonds.", "film's_making": "The film is modelled by 8 cubic, periodic and stoichiometric cells of 174 atoms, with no surface and no hydrogen of their own. A learned potential cooled each from a melt, at 10 K/ps from 1,900 to 700 K, at no pressure. r²SCAN relaxed the cells to zero pressure, though a cube keeps a shear stress of about 1 GPa, and aged them: it put a vacancy (neutral, and +2) or a proton at each O, or a hydride beside each metal atom, relaxed, undid that and relaxed again, and kept any form that was over 0.04 eV lower with no O–O or metal–metal bond. A wider search can still find lower ones. A sputtered or ALD film isn't made so, and its structure may differ.", "known_errors": "At 30 sites of ten such defects in three compositions, r²SCAN's search was repeated with up to twice the starts and other random shakes. Of their 55 forms, 51 kept their energy within 0.05 eV. The other four differed by 0.3 to 0.5 eV (20 to 35% of r²SCAN's mean gap), two each way, so a search can miss a lower form. In cells four times as large, relaxed again in r²SCAN at the lower cutoff and with no new search, 55 formation energies moved by 0.13 eV, and 39 levels by 0.12 (root mean squares; both about 9% of that gap). Those of charged added O, of two holes and of two trapped electrons moved by up to 0.5. At the same structures, 16 r²SCAN levels differed in VASP by 0.04 eV, and 47 formation energies by 0.08 (root mean squares; 3 and 6% of that gap).", "lab_check": "No energy or level of this defect in an amorphous film was compared with a measurement, so those and their trends with composition are unchecked. In crystals, the enthalpies of making ZnF₂ and GaF₃ from their metals' oxides and F₂, with O₂ given off, were compared with measured ones, at 298 K and with r²SCAN's harmonic modes. HSE06's were 2.5% off (0.05 eV for each F; a root mean square), within our bar of 0.2 eV, r²SCAN's and DD-PBE0's 3%, and HISS's 6%. HSE06's gap of amorphous InGaZnO₄ is 21% under measured ones, and DD-PBE0's and HISS's are 8 to 9% over.", "cell": {"atoms": "In36 Ga24 Zn12 O102", "side_Å": 13.08, "film's_density_g/cm³": 6.15}, "site": "cell 8, site 126, an O that was chosen at random, apart from its cell's others", "cell's_gap_eV": {"r²SCAN": 1.42, "HSE06": 2.54, "DD-PBE0": 3.39, "HISS": 3.45, "HSE06, relaxed": 2.6}, "calculated_static_permittivity_in_the_correction": 14.0, "charges": [{"charge": "−1", "starting_structures": "45", "it_is": "a fluoride ion", "its_anions": [{"atom": "F", "its_metals_(and_how_many_O_each_has)": "In at 2.18 Å (5 O), In at 2.38 Å (6 O)", "Bader_charge_e": -0.82}], "from_the_chosen_site_Å": 2.96, "film's_change": {"furthest_move": "In by 0.95 Å", "move_over_0.5_Å": "1 In and 1 O", "bonds_broken": "2 In–O", "bonds_made": "1 In–O"}, "atoms_within_3.5_Å_xyz": "F 0.00 0.00 0.00; In -1.58 0.95 -1.17; In 2.14 0.97 0.40; O 2.16 -0.75 -0.99; O 0.50 1.20 2.18; Ga 0.63 -1.57 -1.93; Ga 0.30 -0.71 2.45; Zn -1.64 -1.96 0.43; O -0.44 -0.15 -2.58; O -2.65 -0.23 0.20; O 0.06 -2.29 1.39; O -1.74 2.14 0.76; O 2.23 -0.70 1.80; O 1.09 2.76 -0.15; O -1.01 -2.51 -1.44; Ga -2.42 0.66 1.90; O -1.59 -0.79 2.78; Ga -0.18 3.06 1.30; In 2.17 -2.54 0.67", "its_own_atoms'_wavenumbers_cm⁻¹": [362, 280, 209], "formation_energy_eV": {"r²SCAN": -2.92, "HSE06": -2.81, "DD-PBE0": -3.21, "HISS": -3.42, "HSE06, relaxed": -2.85}, "of_which_the_images'_correction_in_r²SCAN_eV": 0.09, "to_add_for_a_free_energy_eV": {"against": "1 bar of F₂", "100 °C": 0.33}}], "note_on_the_runs": "A run of rough relaxations has up to four, with the time of all and the steps of the longest.", "run_times": ["rough r²SCAN relaxations of a search, in our DFT code, 14 runs (174 to 175 atoms): 68 to 2,030 s each on 4 vCPUs (AMD EPYC, Intel Xeon).", "relaxations with a learned potential, and not DFT (175 atoms): 7 s on one shared H100.", "r²SCAN relaxation and single point, in our DFT code, 2 runs (174 to 175 atoms): 369 to 527 s each on 8 vCPUs (AMD EPYC, Intel Xeon).", "single points in HSE06, DD-PBE0, HISS, with the search for lower states, in our DFT code, 2 runs (174 to 175 atoms): 42 to 48 s each on one H100.", "HSE06 relaxation and single point, in our DFT code, 2 runs (174 to 175 atoms): 24 s each on one H100.", "r²SCAN force constants by finite differences, in our DFT code, 2 runs (174 to 175 atoms): 468 to 937 s each on 8 vCPUs (Intel Xeon).", "the molecule F₂ in each method, with its modes, in our DFT code (2 atoms): 270 s on 8 vCPUs (AMD EPYC).", "single points in r²SCAN, HSE06, DD-PBE0, HISS, with the search for lower states, in our DFT code (174 atoms): 135 s on one H100.", "single points in HSE06, with the search for lower states, in our DFT code (174 atoms): 41 s on one H100."]}